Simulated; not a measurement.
{"material": "amorphous Ta₅₆Nb₄₄ oxide", "nominal_atomic_percent": {"Nb": 12.57, "O": 71.43, "Ta": 16.0}, "how_its_cells_were_made": "The learned potential PET-MAD-S 1.6 cooled 6 melts of about 98 atoms (starting temperature 3900 to 4200 K) at 86 to 93 K/ps, with its pressure corrected to DFT's, to 45% of their starting temperature, and then to 300 K in a few ps. VASP, in r²SCAN+rVV10 without spin, then relaxed each glass's atoms and volume at 0 K. Springs kept the hot anions from pairing. So fast a quench leaves more disorder than a real glass has, and the composition may really crystallise or unmix.", "cells": 6, "density": {"method": "The volume that VASP's r²SCAN+rVV10 gave after the learned potential's quench.", "known_error": "It was 4% from the measured density (root mean square) in 45 oxide glasses and dense films.", "g_per_cm3": 5.86}, "thermal_conductivity": {"method": "Calculated by the harmonic theory of Allen and Feldman, in r²SCAN+rVV10 without spin, by our plane-wave PAW DFT code. That relaxed each cell's atoms again at its volume, to 0.003 eV/Å, and found its force constants by perturbation theory, at 500 eV and Γ. They were interpolated to 4×4×4 wavevectors, with the long-ranged forces of the Born charges. A mode's diffusivity sums its couplings to the others by the heat flux, and we gave that sum's delta function a Gaussian's standard deviation of 1.1 to 1.2 meV, which is four spacings of the lower half of the modes. The modes have Bose–Einstein statistics, and the structure is frozen at every temperature. Anharmonicity, the long free paths of sound waves, any electrons' heat and a film's interfaces are left out.", "known_error": "It usually reads low, and it failed its check on films. For about 55 bulk oxide glasses at room temperature, it gave a median 0.8 of the measured value, and 0.65 to 1.1 for eight in ten. About a quarter of those were measured as diffusivities, which we multiplied by our own heat capacities. For 19 oxide and nitride films the median was 0.8 too, but that range was 0.5 to 1.6, and it predicted the changes between one laboratory's films no better than assuming none. In–Zn and In–Ga–Zn oxides read 0.45 to 0.75, and no oxide of Hf or Zr could be checked. Other temperatures are nearly unchecked, and the cold values can be much lower still, as Si₃N₄'s was at 100 K.", "numerical_tests": "In tests on three to fourteen oxide cells each, other k-points, a higher cutoff or HSE06 moved the value at 300 K by under 2%. Twice the atoms moved Al₂O₃'s by 2%, and SiO₂'s by −1 ± 8%. VASP's force constants, with our own sum, agreed within 3% in two cells.", "cautions": ["Some of these results are doubtful; see the notes after them."], "at_300_k_w_per_m_k": 0.684, "its_standard_error_over_the_cells": 0.02, "by_cell_at_300_k_w_per_m_k": {"1": 0.676, "2": 0.638, "3": 0.784, "4": 0.684, "5": 0.67, "6": 0.65}, "thermal_diffusivity_at_300_k_mm2_per_s": 0.329, "by_temperature_w_per_m_k": {"100 K": 0.36, "150 K": 0.486, "200 K": 0.574, "250 K": 0.637, "300 K": 0.684, "400 K": 0.745, "500 K": 0.781, "600 K": 0.804}, "notes_on_the_results": {"cautions": ["In cell 5, some interpolated modes away from Γ are imaginary, and are left out."]}}, "minimum_thermal_conductivity": {"method": "Cahill and Pohl's formula, for comparison, with the speeds of sound from Voigt's averages of VASP's r²SCAN+rVV10 elastic constants. For those a learned potential proposed how the ions follow a strain.", "known_error": "For about 75 oxides and nitrides, the value at 300 K was a median 1.0 times the measured one, and 0.7 to 1.6 for eight in ten. Such cells' Young's moduli average about a fifth under the measured ones, so the speeds are probably a tenth low.", "longitudinal_and_transverse_speeds_km_per_s": [4.04, 2.31], "at_300_k_w_per_m_k": 0.75, "at_high_temperature_w_per_m_k": 0.8}, "thermodynamics": {"method": "Our harmonic sums over the same r²SCAN+rVV10 modes of our DFT code, at constant volume.", "known_error": "They weren't checked against measurements. They leave out anharmonicity, expansion, the glass transition and the configurational entropy.", "heat_capacity_j_per_g_k": {"100 K": 0.153, "150 K": 0.225, "200 K": 0.281, "250 K": 0.323, "300 K": 0.355, "400 K": 0.397, "500 K": 0.421, "600 K": 0.437}, "vibrational_entropy_at_300_k_j_per_k_and_mole_of_atoms": 20.2, "zero_point_energy_mev_per_atom": 71.4}, "vibrations": {"method": "Our sums over the same harmonic r²SCAN+rVV10 modes and Allen–Feldman diffusivities of our DFT code, with the cells pooled. A participation ratio is 1 where all atoms share a mode's energy equally.", "known_error": "They weren't checked against measurements. In four cells of various glasses, VASP's wavenumbers agreed within about 5 cm⁻¹ (root mean square). So small a cell describes the lowest band poorly, and overstates a localised mode's participation ratio.", "columns": ["per cent of the modes", "their mean diffusivity in mm²/s", "per cent of the conductivity at 300 K", "their mean participation ratio at Γ", "per cent of the infrared intensity at Γ, by the Born charges of every cell"], "by_wavenumber_per_cm": {"0 to 100": [10.6, 0.526, 22.7, 0.26, 0.9], "100 to 200": [17.4, 0.372, 25.4, 0.4, 5.8], "200 to 300": [17.4, 0.34, 21.5, 0.42, 12.8], "300 to 400": [14.4, 0.272, 12.8, 0.39, 12.2], "400 to 500": [11.4, 0.188, 6.1, 0.27, 11.1], "500 to 600": [7.3, 0.203, 3.5, 0.18, 18.0], "600 to 700": [9.1, 0.235, 4.1, 0.22, 26.5], "700 to 800": [3.5, 0.195, 1.1, 0.17, 7.6], "800 to 900": [4.0, 0.369, 1.7, 0.22, 3.2], "900 to 1000": [4.5, 0.223, 0.9, 0.17, 1.7], "1000 to 1100": [0.6, 0.063, 0.0, 0.1, 0.1]}}, "dielectric_response": {"method": "Perturbation theory in r²SCAN+rVV10 by our DFT code, on a shifted 2×2×2 mesh, with the ions' part from the harmonic modes at Γ. One soft mode can dominate that part in a cell, so these are medians over every cell.", "known_error": "These weren't themselves checked against measurements. In 356 oxide cells both constants were a median 2% above those of a method in VASP, whose static constant erred by about 25% against measured oxides. That one was 1.6 to 1.8 times too high for five of nine films with much La or Zr, and only 0.4 to 0.6 of the four highest measured constants, those of Nb₂O₅, SrTa₂O₆, LaLuO₃ and a bismuth borate.", "electronic_dielectric_constant": 4.27, "static_dielectric_constant": 22.3, "mean_born_charges_e": {"Nb": 6.17, "O": -2.52, "Ta": 6.32}}, "run_times": ["r²SCAN+rVV10 relaxation, perturbation theory with a field and Allen–Feldman sums in our DFT code, 6 runs (98 atoms): 541 to 644 s each on 16 vCPUs (AMD EPYC)."]}